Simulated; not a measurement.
{"formula": "NdVO4", "space_group": "I4_1/amd", "property": "the optical frequencies, with the atoms that move in each", "method": {"name": "lattice dynamics at Γ, starting from the crystal as relaxed in B3LYP", "program": "our DFT code", "run_in": "B3LYP", "as_run": ["Our DFT code calculated the vibrations at Γ by perturbation theory in B3LYP, for the relaxed crystal."], "in_general": "The harmonic frequencies at the zone centre of the primitive cell are calculated in the ground state's own method and magnetic order, for a metal or an insulator. They leave out the longitudinal shift, anharmonicity and the rest of the zone, so they can't show that a crystal is stable. Against 15 or more crystals' measurements, r²SCAN's and HSE06's highest frequency was typically 2 or 3% off, more if soft. Our DFT code gives the force constants, or VASP the forces on displaced atoms, from which our own scripts take them. The scripts impose the crystal's symmetry and the acoustic sum rule, and find the modes.", "caveats": ["Our PAW files hold the 4f electrons of Nd in the core, as those of a trivalent ion, so its 4f moments and levels are left out unless a method treats that shell by name."]}, "notes": ["Our DFT code calculated the vibrations at Γ by perturbation theory in B3LYP, for the relaxed crystal."], "values": {"lowest_optical_vibration_at_Γ_in_cm⁻¹": 106, "highest_vibration_at_Γ_without_the_longitudinal_shift_in_cm⁻¹": 898}, "structure": {"origin_choice": 2, "cell": {"a": 7.417, "c": 6.481}, "sites": [["Nd", "4a", 0, 0.75, 0.125], ["V", "4b", 0, 0.25, 0.375], ["O", "16h", 0, 0.0719, 0.2075]], "relaxed_in": "B3LYP", "starting_structure": "a measured one from the Crystallography Open Database"}, "notes_on_the_results": {"notes": ["Optical vibrations at Γ in cm⁻¹, each with the element that has the largest share of its kinetic energy: 106 (100% O), 116 (×2, 69% Nd), 127 (89% Nd), 156 (×2, 61% O), 164 (×2, 39% Nd), 172 (100% O), 215 (45% O), 232 (×2, 70% O), 240 (52% O), 257 (×2, 94% O), 277 (100% O), 317 (×2, 82% O), 349 (100% O), 388 (100% O), 389 (×2, 88% O), 448 (70% O), 455 (100% O), 479 (79% O), 774 (×2, 66% O), 798 (60% O), 803 (65% O), 815 (×2, 67% O), 886 (100% O), 898 (100% O). In a polar crystal these are the transverse frequencies.", "Each element's frequency in cm⁻¹, if one of its atoms moved in every primitive cell, all in step, with the other atoms held, as a root mean square over sites and directions: Nd 140, V 513 and O 488. The root mean square of all the frequencies at Γ, with the three acoustic ones as zero, is 454 cm⁻¹."]}, "run_times": {"this_calculation": ["Our DFT code, B3LYP DFPT Γ-point phonons with their ground state (12 atoms, 45 k-points): 29 min on 16 vCPUs (Intel Xeon)."]}}